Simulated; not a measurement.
{"material": "amorphous Zr₀.₇Si₀.₃O₂ on monolayer WSe₂", "family": "amorphous insulators on monolayer channels", "design": {"channel": "WSe2", "host": "Zr", "guest": "Si", "share": 0.3, "nitrogen": 0}, "what": "one cell of amorphous Zr₀.₇Si₀.₃O₂", "formula": "Zr24O68Si10", "method": "Quenched from the melt with the learned potential PET-MAD, which also gave the vibrations, and relaxed with its cell in r²SCAN (our DFT code). The gap with vibrations is from one snapshot, so its difference from the gap at rest is noisy. A gap is at Γ. It passes over one filled level for every 20 anions, and up to as many empty ones that are spread over fewer than ten atoms. The optical permittivity is from r²SCAN in VASP.", "check_against_measurements": {"summary": "This method failed its check, against 20 barriers for holes by photoemission on MoS₂ and WS₂ of one or more layers. A change of insulator was 1.31 eV off (root mean square), where 0.5 was allowed and predicting no change gives 1.28. The values were 1.0 eV off, and the worst, one each of TiO₂ and ZnO, 2.5 eV. Three changes of channel on silica were 0.95 eV off, against 0.57. Six conduction edges by internal photoemission were from 0.4 eV too low to 1.4 eV too high. These figures are from before hydrogen was tethered to the anions in the melt. The channel's gap, which the barrier for electrons subtracts, is unchecked, as are the density, the permittivity and the bonds.", "properties": {}}, "caveats": ["By our own rule, a cell is partly crystallised if its cations' strongest Bragg peak is over half a perfect crystal's. Glassy ones have 0.15 to 0.4 of it, and some lie between.", "The hybrid's gaps of these glasses can miss those of real films by about 2 eV either way. Silica's is 9.9 eV against a measured 8.9 (Afanas'ev and Stesmans, 2000)."], "quench_ps": 13.8, "partly_crystallised": false, "density_g_cm3": 4.268, "optical_permittivity_zz": 3.705, "gap_ev": {"r2scan": 4.266, "hse06": 5.399, "dielectric_dependent_pbe0": 6.365, "dielectric_dependent_pbe0_with_vibrations": 5.91}, "cations": {"Si": {"anions_around": 4.1, "median_bond_angstrom": 1.632}, "Zr": {"anions_around": 6.5, "median_bond_angstrom": 2.147}}, "largest_force_left_ev_angstrom": 0.046, "structure_from_learned_potential": {"lattice_angstrom": [[11.193, 0.0, 0.0], [0.0, 11.193, 0.0], [0.0, 0.0, 11.193]], "sites_fractional": [["O", 0.5917, 0.2191, 0.8996], ["Si", 0.5988, 0.5305, 0.3762], ["Zr", 0.4391, 0.2774, 0.9589], ["O", 0.9012, 0.7328, 0.6043], ["Si", 0.9787, 0.6539, 0.5098], ["O", 0.0909, 0.8768, 0.6781], ["O", 0.7335, 0.7144, 0.1515], ["Si", 0.818, 0.9501, 0.8957], ["O", 0.9675, 0.7276, 0.3871], ["O", 0.6706, 0.6446, 0.8805], ["Zr", 0.948, 0.0477, 0.2465], ["O", 0.2615, 0.7284, 0.2672], ["O", 0.5078, 0.4556, 0.0217], ["O", 0.7889, 0.0929, 0.8888], ["O", 0.0212, 0.9656, 0.4357], ["Zr", 0.5459, 0.797, 0.8792], ["O", 0.3368, 0.3351, 0.583], ["O", 0.9326, 0.5163, 0.4917], ["Zr", 0.7175, 0.1776, 0.0464], ["O", 0.8817, 0.8801, 0.7809], ["O", 0.6959, 0.8847, 0.931], ["Zr", 0.4237, 0.1009, 0.2062], ["O", 0.3577, 0.9429, 0.1233], ["O", 0.782, 0.3098, 0.7014], ["O", 0.4927, 0.8186, 0.5181], ["O", 0.6279, 0.2281, 0.3315], ["O", 0.0303, 0.202, 0.3251], ["O", 0.4687, 0.0581, 0.5269], ["O", 0.7618, 0.8821, 0.4804], ["O", 0.4891, 0.6191, 0.4132], ["Zr", 0.1827, 0.5787, 0.1848], ["Zr", 0.1998, 0.4685, 0.567], ["Zr", 0.5153, 0.6643, 0.6107], ["O", 0.5777, 0.488, 0.2342], ["O", 0.3353, 0.6028, 0.594], ["O", 0.3877, 0.2086, 0.3469], ["O", 0.1474, 0.5378, 0.0162], ["Zr", 0.1131, 0.8325, 0.3229], ["O", 0.1175, 0.6462, 0.5547], ["Zr", 0.6209, 0.9478, 0.5739], ["O", 0.9428, 0.4061, 0.1863], ["O", 0.0945, 0.3297, 0.5096], ["O", 0.1785, 0.9492, 0.9462], ["O", 0.5842, 0.829, 0.2929], ["O", 0.9506, 0.6946, 0.898], ["Zr", 0.5034, 0.2438, 0.4696], ["Si", 0.3936, 0.2877, 0.7071], ["O", 0.2618, 0.8481, 0.4732], ["O", 0.5158, 0.7136, 0.0289], ["Zr", 0.0632, 0.8454, 0.8514], ["Si", 0.3394, 0.9828, 0.4963], ["O", 0.9621, 0.3966, 0.943], ["Zr", 0.7996, 0.6841, 0.7538], ["Zr", 0.9171, 0.9378, 0.5928], ["O", 0.3469, 0.5084, 0.1982], ["Zr", 0.0532, 0.5304, 0.8644], ["O", 0.7624, 0.0171, 0.6665], ["O", 0.0519, 0.7156, 0.1678], ["Zr", 0.6452, 0.5898, 0.0475], ["Zr", 0.7506, 0.7821, 0.3263], ["O", 0.9247, 0.9104, 0.9899], ["O", 0.3331, 0.9399, 0.6575], ["O", 0.169, 0.7044, 0.8115], ["O", 0.5496, 0.0166, 0.74], ["Zr", 0.9001, 0.7464, 0.0836], ["Si", 0.4603, 0.4357, 0.1593], ["O", 0.242, 0.0877, 0.5051], ["O", 0.7489, 0.3552, 0.0535], ["Si", 0.7439, 0.199, 0.4126], ["O", 0.109, 0.9671, 0.2186], ["Zr", 0.2467, 0.7575, 0.6561], ["Si", 0.3053, 0.9898, 0.9993], ["O", 0.3321, 0.1353, 0.0207], ["Si", 0.8793, 0.4223, 0.0573], ["Zr", 0.788, 0.4438, 0.5924], ["Zr", 0.4215, 0.7883, 0.3415], ["O", 0.385, 0.9702, 0.3485], ["O", 0.8382, 0.5628, 0.0488], ["O", 0.4354, 0.2939, 0.1448], ["O", 0.8871, 0.5313, 0.7305], ["Zr", 0.6861, 0.1704, 0.7347], ["O", 0.8751, 0.875, 0.2273], ["O", 0.6692, 0.1588, 0.5341], ["Zr", 0.0819, 0.1456, 0.4946], ["O", 0.3743, 0.3708, 0.8227], ["O", 0.5975, 0.4207, 0.4715], ["O", 0.3993, 0.9508, 0.887], ["O", 0.8679, 0.1333, 0.1177], ["Si", 0.4061, 0.0194, 0.7549], ["O", 0.1301, 0.4941, 0.3357], ["O", 0.4233, 0.7352, 0.7527], ["O", 0.3537, 0.1551, 0.7656], ["O", 0.5804, 0.0988, 0.1252], ["O", 0.5309, 0.2664, 0.668], ["O", 0.8215, 0.0893, 0.3693], ["O", 0.8268, 0.3176, 0.4421], ["Zr", 0.9919, 0.3796, 0.355], ["O", 0.9804, 0.0996, 0.6275], ["O", 0.7209, 0.6071, 0.3832], ["O", 0.1442, 0.4601, 0.727], ["O", 0.6744, 0.5748, 0.6434], ["O", 0.6425, 0.7931, 0.696]]}, "structure_after_r2scan": {"lattice_angstrom": [[11.089, -0.219, -0.445], [-0.219, 11.127, 0.112], [-0.445, 0.112, 11.242]], "sites_fractional": [["O", 0.6182, 0.2402, 0.8865], ["Si", 0.5826, 0.5338, 0.3729], ["Zr", 0.4581, 0.2569, 0.966], ["O", 0.8958, 0.7337, 0.6056], ["Si", 0.9703, 0.6577, 0.5161], ["O", 0.0957, 0.8783, 0.6861], ["O", 0.7366, 0.6937, 0.163], ["Si", 0.8353, 0.9506, 0.8967], ["O", 0.955, 0.7339, 0.3926], ["O", 0.6705, 0.634, 0.8781], ["Zr", 0.9448, 0.0526, 0.2508], ["O", 0.2507, 0.7272, 0.2693], ["O", 0.5064, 0.4424, 0.0236], ["O", 0.7941, 0.0891, 0.8841], ["O", 0.0081, 0.9765, 0.4381], ["Zr", 0.5576, 0.7841, 0.8789], ["O", 0.3277, 0.3288, 0.5894], ["O", 0.9244, 0.5182, 0.4923], ["Zr", 0.7334, 0.1894, 0.0335], ["O", 0.886, 0.8847, 0.7805], ["O", 0.7264, 0.8645, 0.9427], ["Zr", 0.4319, 0.1184, 0.2194], ["O", 0.3973, 0.9266, 0.1399], ["O", 0.7921, 0.3152, 0.6831], ["O", 0.4819, 0.8252, 0.5043], ["O", 0.5854, 0.2027, 0.323], ["O", 0.0224, 0.2094, 0.3312], ["O", 0.4711, 0.0552, 0.5274], ["O", 0.757, 0.8867, 0.4792], ["O", 0.4793, 0.6241, 0.4043], ["Zr", 0.1608, 0.5705, 0.1919], ["Zr", 0.1951, 0.4699, 0.5689], ["Zr", 0.5076, 0.6685, 0.5994], ["O", 0.562, 0.4889, 0.2333], ["O", 0.3322, 0.6026, 0.5919], ["O", 0.3618, 0.2125, 0.3444], ["O", 0.1339, 0.5555, 0.0182], ["Zr", 0.1095, 0.8304, 0.3289], ["O", 0.1115, 0.6502, 0.5623], ["Zr", 0.6237, 0.9478, 0.573], ["O", 0.9878, 0.4387, 0.1844], ["O", 0.0761, 0.3275, 0.5208], ["O", 0.2074, 0.9126, 0.9617], ["O", 0.5897, 0.8321, 0.2837], ["O", 0.9483, 0.6946, 0.8931], ["Zr", 0.485, 0.2423, 0.4744], ["Si", 0.3993, 0.2829, 0.7122], ["O", 0.2428, 0.8513, 0.4812], ["O", 0.5249, 0.6984, 0.024], ["Zr", 0.0709, 0.8379, 0.8564], ["Si", 0.3373, 0.9765, 0.4993], ["O", 0.9555, 0.3958, 0.9438], ["Zr", 0.7976, 0.6821, 0.7545], ["Zr", 0.9195, 0.9417, 0.597], ["O", 0.3299, 0.5098, 0.1824], ["Zr", 0.0494, 0.5292, 0.8555], ["O", 0.7714, 0.0282, 0.6579], ["O", 0.0361, 0.7132, 0.1787], ["Zr", 0.651, 0.5719, 0.0476], ["Zr", 0.7546, 0.7809, 0.3269], ["O", 0.9514, 0.9163, 0.9893], ["O", 0.3417, 0.9351, 0.664], ["O", 0.1675, 0.6964, 0.8102], ["O", 0.5642, 0.0137, 0.744], ["Zr", 0.8901, 0.7548, 0.0808], ["Si", 0.4406, 0.4365, 0.1506], ["O", 0.2505, 0.088, 0.5143], ["O", 0.7672, 0.3632, 0.0816], ["Si", 0.7222, 0.1985, 0.3951], ["O", 0.1058, 0.9714, 0.2324], ["Zr", 0.2439, 0.7576, 0.6623], ["Si", 0.3354, 0.9674, 0.0117], ["O", 0.3426, 0.1139, 0.028], ["Si", 0.8971, 0.4354, 0.0617], ["Zr", 0.7733, 0.4512, 0.5754], ["Zr", 0.4209, 0.8042, 0.3141], ["O", 0.3692, 0.9728, 0.3497], ["O", 0.8442, 0.5694, 0.0428], ["O", 0.4058, 0.2941, 0.1404], ["O", 0.8827, 0.5335, 0.7261], ["Zr", 0.6966, 0.177, 0.7287], ["O", 0.8657, 0.8794, 0.2192], ["O", 0.6659, 0.169, 0.5242], ["Zr", 0.0897, 0.1456, 0.5016], ["O", 0.3905, 0.3605, 0.8277], ["O", 0.5815, 0.4157, 0.4626], ["O", 0.4247, 0.9424, 0.898], ["O", 0.8871, 0.1356, 0.1061], ["Si", 0.4221, 0.0119, 0.7642], ["O", 0.1359, 0.4952, 0.3699], ["O", 0.4278, 0.7331, 0.7498], ["O", 0.3716, 0.1462, 0.7775], ["O", 0.5759, 0.1455, 0.0954], ["O", 0.5315, 0.2646, 0.6641], ["O", 0.7957, 0.0976, 0.3399], ["O", 0.8027, 0.3264, 0.4121], ["Zr", 0.9852, 0.3817, 0.364], ["O", 0.997, 0.1003, 0.6343], ["O", 0.7125, 0.6043, 0.3947], ["O", 0.1418, 0.4603, 0.729], ["O", 0.6621, 0.5724, 0.6376], ["O", 0.6443, 0.7935, 0.6915]]}, "run_times": ["r²SCAN and HSE06 on the channel in our DFT code, 2 runs (3 to 12 atoms): 24 to 45 s each on 16 vCPUs (AMD EPYC, Intel Xeon).", "melt, quench and vibrations of the glass with PET-MAD, 6 runs (102 atoms): 1,764 to 1,959 s each on 4 vCPUs (AMD EPYC).", "r²SCAN relaxation of the glass in our DFT code, 6 runs (102 atoms): 129 to 312 s each on 16 vCPUs (AMD EPYC, Intel Xeon).", "levels of the glass in our DFT code, once with HSE06 and twice with dielectric-dependent PBE0, 6 runs (102 atoms): 191 to 314 s each on 16 vCPUs (AMD EPYC, Intel Xeon).", "melt and quench of the film with PET-MAD, 16 runs (132 atoms): 923 to 4,598 s each on 4 vCPUs (AMD EPYC, Intel Xeon).", "relaxation of the sheet on the film with PET-MAD and D3, 16 runs (168 atoms): 529 to 908 s each on 4 vCPUs (AMD EPYC).", "r²SCAN+rVV10 relaxation of the stack in our DFT code, 16 runs (168 atoms): 75 to 250 s each on 16 vCPUs (AMD EPYC, Intel Xeon)."]}